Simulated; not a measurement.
{"formula": "Rb3Ho2YS6", "space_group": "C2/m", "property": "refractive index and optical absorption", "method": {"name": "r²SCAN+rVV10 by independent particles, moved to HSE06's gap, without excitons, local fields, phonons or spin–orbit coupling", "program": "our DFT code", "known_error": "We have no test with 4f electrons held in the core, and in our tests on 54 other crystals with direct gaps over 1.2 eV, it missed the refractive index measured below the gap by 3% on average."}, "notes": ["The 4f electrons of Ho are held in the core, so every transition from or to them is missing, and the real crystal can absorb light below these onsets.", "The onsets share the error of HSE06's gap. In our tests on six semiconductors with 4f electrons in the core, HSE06's gap was narrower than the measured one, mostly an edge of absorption, by 0.35 eV on average and by up to 0.6.", "Coordinates of k are in the reciprocal axes of the conventional cell.", "The remaining notes are on the crystal's structure and ground state.", "Ho is calculated as trivalent, with its 4f electrons held in the core, so their moment and levels are left out. Its PAW file is pslibrary's, regenerated with an added f projector that was set by agreement with VASP.", "The gap in r²SCAN+rVV10 is usually too narrow, but the 4f levels that are left out, above all Pr's and Tb's, can really lie inside a wide gap, and make the real one narrower still."], "structure": {"cell": {"a": 6.974, "b": 12.08, "c": 7.954, "beta": 107}, "sites": [["Rb", "2a", 0, 0, 0], ["Rb", "4g", 0, 0.3336, 0], ["Ho", "4h", 0, 0.1667, 0.5], ["Y", "2d", 0, 0.5, 0.5], ["S", "4i", 0.2294, 0, 0.6932], ["S", "8j", 0.2319, 0.3325, 0.6933]], "relaxed_in": "r²SCAN+rVV10", "starting_structure": "a calculated one from the Alexandria database"}, "values": {"refractive_index_at_long_wavelengths": 2.14, "electronic_permittivity": 4.6, "refractive_index_at_589_nm": 2.24, "refractive_index_at_589_nm_by_polarisation": {"perpendicular to the ab plane": 2.17, "along b": 2.27, "along a": 2.27}, "birefringence_at_long_wavelengths": 0.081, "birefringence_at_589_nm": 0.102, "abbe_number": 16, "onset_of_direct_absorption_at_1_per_μm_eV": 3.92, "onset_above_band_gap_eV": 0.7, "onset_of_direct_absorption_at_10_per_μm_eV": 3.99, "direct_absorption_at_589_nm_per_μm": 0, "efficiency_of_an_ideal_solar_cell_0.5_μm_thick_by_direct_absorption_percent": 0.1}, "ground_state": {"method": "r²SCAN+rVV10", "program": "our DFT code", "energy_above_hull_meV_per_atom": 0, "magnetic_order_without_4f_moments": "none"}, "notes_on_the_results": {"notes": ["Every transition is moved up by 0.63 eV, which makes the least direct gap 3.64 eV, as in HSE06. The band gap in HSE06 is 3.23 eV, and without phonons nothing is absorbed between the two.", "The transition across r²SCAN+rVV10's least direct gap, at a point near k = (0.5, 0.39, −0.5), is forbidden or nearly so: its Kane energy 2|p|²/m is under 0.01 eV. The first transition at that point whose mean Kane energy is 1 eV or more lies 0.33 eV higher.", "The polarisations' onsets lie close together: their spread, from where one reaches 1 per μm to where all do, is 0.01 eV.", "Up to 11 eV, the mean ε₂, smoothed by 0.1 eV, has peaks of 6.8 at 4.7 eV, 7.4 at 7.1 eV, 6.9 at 8.1 eV and 3.6 at 10.1 eV."]}, "run_times": {"this_property": ["Our DFT code, HSE06 single point with band energies (12 atoms, 30 k-points, bands at 5 k-points): 3.4 min on 16 vCPUs (Intel Xeon).", "Our DFT code, r²SCAN+rVV10 single point with independent-particle optics (12 atoms, 4×4×4 k-mesh, 121 bands, k·p interpolation between the k-points): 3.2 min on 4 vCPUs (Intel Xeon).", "Our DFT code, r²SCAN+rVV10 single point with independent-particle optics (12 atoms, 4×4×4 k-mesh, 1 k-point for the optics, 41 empty bands): 58 s on 4 vCPUs (Intel Xeon).", "Together these used 71 vCPU-minutes."]}}